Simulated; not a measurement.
{"formula": "Mg2RhIrO8", "space_group": "Cmmm", "property": "relaxed structure and formation energy", "method": {"name": "r²SCAN", "program": "our DFT code", "known_error": "On oxides and halides in our tests, it missed measured formation enthalpies by 0.07 eV per atom and volumes by 1% on average. Its competing phases and elements may have used any of our builds. Put on one zero, their energies agreed within 0.13 meV per atom in nine of ten, but about one magnetic run in fifty ended in another state."}, "notes": ["A learned potential took the relaxation's first steps, and DFT finished it. No distortion of lower symmetry was looked for, except any that an order of spins or orbitals brings, so the crystal may be unstable against one.", "The values with spin–orbit coupling rest on a further run, with no atom moved and the spins started along c. All the others leave it out. In our tests on six compounds, our DFT code and VASP differed by 0.01 eV per atom on average in the coupling's effect on the formation energy.", "The hull is built from a list of measured and predicted phases of these elements, in the same method. Most of those were relaxed by a learned potential and then loosely by DFT, which in a few left the potential's cell as it was.", "In our tests the cohesive energies of 22 transition metals missed by 0.4 eV per atom on average, and a compound carries its elements' errors in proportion.", "A label such as O1 counts that element's sites, in the structure's order.", "The formation energy is relative to hcp Mg, fcc Rh, fcc Ir and O₂ molecules.", "Our list of phases has no other structure of this formula, so none was compared.", "Without a U, r²SCAN can turn an insulating oxide or halide with moments into a metal.", "The magnetic orders were compared without spin–orbit coupling, which is strong on Rh, and can change which is lowest.", "r²SCAN can give a metal moments that are too large, or that the real one lacks, and can choose the wrong order."], "caution": "Some of these results are doubtful; see the notes after them.", "values": {"formation_energy_eV_per_atom": -1.391, "energy_above_hull_meV_per_atom": 100, "cohesive_energy_eV_per_atom": 4.62, "band_gap_eV": 0.0, "states_at_fermi_level_per_eV_per_atom": 0.06, "unenhanced_sommerfeld_coefficient_mJ_per_K2_per_mol_of_atoms": 0.15, "density_g_per_cm3": 6.05, "volume_Å3_per_atom": 10.78, "magnetic_order": "ferromagnetic", "kind_of_order_is_decided_in_this_method": false, "net_moment_μB_per_formula_unit": 2.0, "formation_energy_with_spin_orbit_eV_per_atom": -1.402, "band_gap_with_spin_orbit_eV": 0.0, "states_at_fermi_level_with_spin_orbit_per_eV_per_atom": 0.07, "dimensions_of_bonding": 3, "is_polar": false, "nearest_neighbours_Å": {"Ir–O": 1.82, "Rh–O": 1.85, "Mg–O": 2.03}, "neighbours": {"Mg": "6 O (2 at 2.03, 2 at 2.06 and 2 at 2.09 Å) [MgO₆ octahedron, angles 83 to 97°]", "Rh": "6 O (2 at 1.85 and 4 at 2.00 Å) [RhO₆ octahedron, angles 76 to 104°]", "Ir": "6 O (2 at 1.82 and 4 at 1.94 Å) [IrO₆ octahedron, angles 79 to 101°]", "O1": "1 Rh at 1.85 Å and 2 Mg at 2.03 Å", "O2": "1 Ir at 1.82 Å and 2 Mg at 2.09 Å", "O3": "1 Ir at 1.94 Å, 1 Rh at 2.00 Å and 1 Mg at 2.06 Å"}, "shortest_distances_of_other_pairs_Å": {"Mg–Mg": 3.02, "Rh–Ir": 3.07, "Mg–Rh": 3.54, "Mg–Ir": 3.56}, "lowest_mixture_of_other_formulas": [{"formula": "MgIr2O6", "space_group": "P4_2/mnm", "share_of_atoms": 0.375, "formation_energy_eV_per_atom": -1.348, "structure_is_by_analogy": true}, {"formula": "MgO", "space_group": "Fm-3m", "share_of_atoms": 0.25, "formation_energy_eV_per_atom": -2.973, "structure_is_from": "the Materials Project"}, {"formula": "RhO2", "space_group": "P4_2/mnm", "share_of_atoms": 0.25, "formation_energy_eV_per_atom": -0.956, "structure_is_from": "the Materials Project"}, {"formula": "O2", "space_group": "C2/m", "share_of_atoms": 0.125, "formation_energy_eV_per_atom": -0.028, "structure_is_from": "the Materials Project"}], "energy_above_that_mixture_meV_per_atom": 100}, "structure": {"cell": {"a": 6.406, "b": 6.575, "c": 6.143}, "sites": [["Mg", "4k", 0, 0, 0.2458], ["Rh", "2b", 0.5, 0, 0], ["Ir", "2c", 0.5, 0, 0.5], ["O", "4g", 0.2116, 0, 0], ["O", "4h", 0.2158, 0, 0.5], ["O", "8n", 0, 0.3124, 0.2559]], "relaxed_in": "r²SCAN", "before_relaxation": {"source": "a calculated one from the Alexandria database", "space_group": "Cmmm", "cell": {"a": 6.491, "b": 6.682, "c": 6.225}, "sites": [["Mg", "4k", 0, 0, 0.2471], ["Rh", "2b", 0.5, 0, 0], ["Ir", "2c", 0.5, 0, 0.5], ["O", "4g", 0.2101, 0, 0], ["O", "4h", 0.2142, 0, 0.5], ["O", "8n", 0, 0.3128, 0.2558]]}}, "notes_on_the_results": {"notes": ["The states at the Fermi level are averaged over about 0.1 eV. Its bands overlap so little that this average may be what gives it most of them, so they and the Sommerfeld coefficient are only rough.", "Through its 6 O, Mg shares edges with 2 Mg, and corners with 4 Rh and 4 Ir. Through its 6 O, Rh shares edges with 2 Ir, and corners with 8 Mg. Through its 6 O, Ir shares edges with 2 Rh, and corners with 8 Mg.", "The magnetic order is undecided, since the lowest states are too close to rank with confidence.", "It has no gap, as the valence and conduction bands overlap, by at least 0.06 eV.", "With spin–orbit coupling it has no gap, as the valence and conduction bands, of both spins together, touch. Without it there is none, as they overlap by at least 0.06 eV."]}, "run_times": {"relaxation_and_ground_state": ["The learned potential PET-MAD, first guess at the structure, which DFT may not use (12 atoms): 11 s on 4 vCPUs (Intel Xeon).", "Our DFT code, r²SCAN single point, 8 runs (12 atoms): from 9 s (200 k-points, light settings) to 18 s (250 k-points, spin-polarised, light settings) on 4 vCPUs (AMD EPYC), summing to 1.9 min.", "Our DFT code, r²SCAN single point, 10 runs (spin-polarised): from 7 s (24 atoms, 120 k-points, light settings) to 26 s (24 atoms, 392 k-points) on 16 vCPUs (AMD EPYC), summing to 2.2 min.", "Our DFT code, r²SCAN relaxation, 2 runs (spin-polarised): 13 s (12 atoms, 300 k-points, 6 steps) and 34 s (24 atoms, 392 k-points, 5 steps) on 16 vCPUs (AMD EPYC).", "Our DFT code, r²SCAN single point with band energies, 4 runs (12 atoms, 784 k-points, spin-polarised): from 16 s (bands at 4 k-points) to 31 s (bands at 884 k-points) on 16 vCPUs (AMD EPYC), summing to 84 s.", "Our DFT code, r²SCAN single point with density of states (12 atoms, 245 k-points, 1,960-point k-mesh for the density of states, spin-polarised): 31 s on 16 vCPUs (AMD EPYC).", "Our DFT code, r²SCAN+SOC single point with density of states (12 atoms, 245 k-points, 1,960-point k-mesh for the density of states): 1.9 min on 16 vCPUs (AMD EPYC).", "Our DFT code, r²SCAN+SOC single point with band energies (12 atoms, 245 k-points, bands at 18 k-points): 20 s on 16 vCPUs (AMD EPYC).", "Together these used 2.0 vCPU-hours."]}}